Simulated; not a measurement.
{"formula": "MgGeSb2", "space_group": "I-42d", "property": "point defect", "of": {"defect": "Sb vacancy"}, "method": {"name": "DD-RSH-CAM supercell at one k-point, with the atoms held where r²SCAN+rVV10 left them after a search in PBEsol, and corrected for its size", "program": "VASP 6.6.1, with our DFT code for the band gap and the permittivities, our DFT code for the step to the valence-band top, and pydefect 0.10.1 for the correction", "known_error": "Seven anion vacancies' levels were 0.2 eV from measured ones on average. Any check of this hybrid's levels against measurement, here or in the notes, used r²SCAN's step from the supercell's highest filled level to the valence-band top. None was repeated with the hybrid's own step, which is used here. That step is calculated in our DFT code, and is taken to be the same in VASP."}, "notes": ["Charges from +3 to −3 were calculated, in a supercell of 48 atoms whose images lie 11.8 Å apart. There, at one mean-value k-point, away from Γ, VASP relaxed 21 defect structures with PBEsol, and then, with r²SCAN+rVV10, the best at each charge that the defect held. A relaxation stops, often at its first step in the second functional, once it is predicted to gain under 4 meV more in the first or 8 meV in the second, and that gain is counted. One that runs out of steps may have up to 50 meV left. The size correction (after Kumagai and Oba) uses a static permittivity of 14.1 to 14.9 by axis.", "Only the nearest neighbours are listed, so longer bonds may be left out.", "The remaining notes are on the crystal's structure and ground state.", "Without spin–orbit coupling, a narrow gap in r²SCAN+rVV10 of a compound of Sb, Te, Hg or Tl can be too wide as well as too narrow.", "With spin–orbit coupling a gap in r²SCAN+rVV10 is usually too narrow, so it needn't be nearer the real one than the gap without."], "caution": "Some of these results are doubtful; see the notes after them.", "values": {"host_band_gap_eV": 1.07, "stable_charges": [0, -1], "transition_levels": [{"charges": "0/-1", "above_valence_band_eV": null, "below_conduction_band_eV": null}]}, "structure": {"cell": {"a": 6.41, "c": 12.089}, "sites": [["Mg", "4a", 0, 0, 0], ["Ge", "4b", 0, 0, 0.5], ["Sb", "8d", 0.2717, 0.25, 0.125]], "relaxed_in": "r²SCAN+rVV10", "starting_structure": "a calculated one from the Alexandria database"}, "ground_state": {"method": "r²SCAN+rVV10", "program": "our DFT code", "energy_above_hull_meV_per_atom": 94, "magnetic_order": "none"}, "notes_on_the_results": {"notes": ["VASP then ran DD-RSH-CAM on five of the defect's structures and on the perfect cell, with the atoms held. Those are the states that were stable in r²SCAN or might become so, and the hybrid hasn't tested any other charge. The valence-band top is the perfect cell's highest level, moved by DD-RSH-CAM's own step from its k-point to the true top, and the gap of 1.1 eV is DD-RSH-CAM's by our DFT code. These values leave out spin–orbit coupling, which narrows the ground state's gap by 0.16 eV. The step from the perfect cell's highest filled level to the valence-band top is 0.38 eV, by two DD-RSH-CAM runs in our DFT code on r²SCAN+rVV10's structures: the perfect supercell at its one k-point, and the crystal's own cell on a k-mesh. Having only one k-point shifts that level, usually downwards through the exact exchange, and counting the step from it cancels that error. DD-RSH-CAM's share of exact exchange falls from 100% at short range to 8% at long range, which is the inverse of the crystal's electronic permittivity, and is half way between at 0.4 Å.", "A carrier is widely spread in the hybrid. In so small a cell its exchange with itself and the size correction then make its level too deep, so that isn't settled. In our tests such acceptors came out 0.15 to 0.35 eV deeper than measured.", "As the Fermi level rises through the gap, the defect's charge goes from 0 to −1. (0/−1) isn't settled, and came out 0.14 eV above the valence-band top and 0.93 eV below the conduction-band bottom. No positive state was found to be stable in the gap (though the crossing (+1/0) lies only 0.10 eV inside the valence band).", "Counting from the valence-band top, the study from r²SCAN+rVV10's energies, in HSE06's gap of 1.0 eV, has (0/−1) shallow, about 0.018 eV from the valence-band top by a hydrogen-like model; (−1/−2) at 0.97 eV. That puts (−1/−2) 0.02 eV below HSE06's conduction-band bottom. Not all of that study's levels are settled.", "At a charge of 0, with one unpaired electron and 57% of the atoms' spin on four Sb and two Ge, one Mg atom nearby moves 1.3 Å towards the site, and then has 2 Ge at 2.97 to 3.04 Å and 3 Sb at 2.98 to 3.39 Å. At a charge of −1, one Mg atom nearby moves 1.4 Å towards the site, and then has 2 Ge at 2.89 to 3.00 Å and 3 Sb at 2.99 to 3.50 Å.", "At a charge of 0 a carrier has a wide orbital, which in so small a cell gains up to 0.13 eV too much by exchange with itself, so it may be bound that much less."]}, "run_times": {"this_property": ["Our DFT code, r²SCAN DFPT permittivity and Born charges with their ground state (8 atoms, 147 k-points, further k-points of its own for the field's response): 42 s on 16 vCPUs (AMD EPYC).", "Our DFT code, RPA@r²SCAN dielectric matrix at one q-point with its ground state (8 atoms, 4 k-points, 1,036 empty bands, 150 eV screening cutoff): 31 s on 16 vCPUs (AMD EPYC).", "Our DFT code, DD-RSH-CAM single point (8 atoms, 75 k-points): 46 s on 16 vCPUs (AMD EPYC).", "Our DFT code, DD-RSH-CAM's screened stand-in single point with band energies (8 atoms, 75 k-points, bands at 3 k-points): 98 s on 16 vCPUs (AMD EPYC).", "Our DFT code, r²SCAN single point, 2 runs (8 atoms): 8 s (36 k-points) and 11 s (147 k-points) on 4 vCPUs (AMD EPYC).", "Our DFT code, r²SCAN single point with band energies, 2 runs (8 atoms, 5×5×5 k-mesh): 9 s (bands at 7 k-points) and 21 s (bands at 61 k-points) on 4 vCPUs (AMD EPYC).", "Our DFT code, HSE06 single point with band energies (8 atoms, 75 k-points, bands at 3 k-points): 64 s on 16 vCPUs (AMD EPYC).", "Our DFT code, r²SCAN single point with band energies (8 atoms, 75 k-points, bands at 4 k-points): 7 s on 4 vCPUs (AMD EPYC).", "Our DFT code, r²SCAN DFPT Γ-point phonons, permittivity and Born charges with their ground state (8 atoms, 147 k-points, further k-points of its own for the field's response): 59 s on 16 vCPUs (AMD EPYC).", "pydefect, finite-size charge corrections, 28 runs: 2 to 3 s each on 4 vCPUs, summing to 72 s.", "Our DFT code, DD-RSH-CAM single point of the perfect supercell for the step to the valence-band top (48 atoms, 1 k-point): 14 s on 16 vCPUs (Intel Xeon).", "Our DFT code, DD-RSH-CAM single point with band edges for the step to the valence-band top (8 atoms, 100 k-points): 19 s on 16 vCPUs (Intel Xeon).", "Its runs, timed or not, include those on the perfect crystal, and the semilocal search for the defect's structures."]}}